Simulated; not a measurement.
{"formula": "MgZn7Se8", "space_group": "F-43m", "property": "elastic stiffness", "method": {"name": "r²SCAN, from the stresses under strains of about 1% with the atoms relaxed, at 0 K", "program": "dft", "known_error": "In our tests of r²SCAN on semiconductors and insulators without moments, the bulk modulus was typically 6% from the measured one (167 crystals), and the shear modulus 4%, mostly too high (57)."}, "notes": ["The constants are the independent ones, in Voigt's notation.", "The first three moduli are a polycrystal's, as Hill's means of Reuss's and Voigt's bounds, and they give the sound speeds and the Debye temperature. The hydrostatic bulk modulus is a single crystal's, in the limit of zero pressure. The minimum conductivity is Cahill's estimate of what vibrations alone would carry in the same solid fully disordered, at high temperature, and isn't the crystal's.", "An elastically stable crystal can still have unstable vibrations.", "The remaining notes are on the crystal's structure and ground state.", "The gap in r²SCAN is typically 20 to 30% too narrow, by our tests."], "values": {"bulk_modulus_GPa": 62.8, "shear_modulus_GPa": 27.6, "young_modulus_GPa": 72.3, "poisson_ratio": 0.31, "elastically_stable": true, "elastic_constants_GPa": {"C11": 85.6, "C12": 51.4, "C44": 38.2}, "density_g_per_cm3": 4.99, "hydrostatic_bulk_modulus_GPa": 62.8, "bulk_modulus_bounds_GPa": [62.8, 62.8], "shear_modulus_bounds_GPa": [25.5, 29.8], "universal_anisotropy_index": 0.83, "bulk_over_shear_modulus": 2.27, "young_moduli_along_x_y_z_GPa": [47.0, 47.0, 47.0], "linear_compressibilities_along_x_y_z_per_TPa": [5.31, 5.31, 5.31], "longitudinal_sound_speed_km_per_s": 4.47, "transverse_sound_speed_km_per_s": 2.35, "mean_sound_speed_km_per_s": 2.63, "debye_temperature_K": 275, "minimum_lattice_thermal_conductivity_W_per_m_K": 0.63}, "structure": {"cell": {"a": 11.402}, "sites": [["Mg", "4a", 0, 0, 0], ["Zn", "4b", 0.5, 0.5, 0.5], ["Zn", "24g", 0, 0.25, 0.25], ["Se", "16e", 0.128, 0.128, 0.128], ["Se", "16e", 0.6251, 0.6251, 0.6251]], "relaxed_in": "r²SCAN", "starting_structure": "an ordered model of a disordered alloy, made by putting other elements into a structure from the Materials Project or the Crystallography Open Database and relaxing it with the learned potential PET-OMat"}, "ground_state": {"method": "r²SCAN", "program": "dft", "energy_above_hull_meV_per_atom": 9, "magnetic_order": "none"}, "run_times": {"this_property": ["r²SCAN relaxation in a fixed cell for the elastic constants, 2 runs (16 atoms, 4×4×4 k-mesh, 4 steps): 26 to 28 s each on 16 vCPUs (AMD EPYC).", "r²SCAN relaxation in a fixed cell for the elastic constants (16 atoms, 4×4×4 k-mesh, 2 steps): 24 s on 4 vCPUs (AMD EPYC).", "Together these used 16 vCPU-minutes."]}}